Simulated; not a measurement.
{"formula": "Ca2RhGa3", "space_group": "R-3m", "property": "optical response and colour of a metal", "method": {"name": "r²SCAN", "program": "dft", "known_error": "In our tests on 21 metals, its reflectance near 633 nm missed the measured one by 4 percentage points in the median, but by 19 to 28 in copper, TiN and AuAl₂, and in an earlier test by 38 in VN."}, "notes": ["The spectrum is that of independent particles, without local fields or spin–orbit coupling. The free electrons' damping isn't calculated, but taken as 0.1 eV. The transitions between bands are smeared by 0.1 eV, and their lifetimes, which would smooth peaks and dips, are left out.", "A reflectance is a flat surface's at normal incidence, and the colour is that of its mirror reflection in daylight. They and ε are means over polarisations. The film is free-standing and has that mean ε, and the sunlight is AM1.5G. The sphere is far smaller than the wavelength, and a value for a range is a mean over photon energy.", "The lowest plasmon is taken as the first energy at which ε₁ rises through zero with an ε₂ under 2, or under 5 if that zero is sharp. The strongest peak of energy loss can lie far higher. Over 8 eV ε₁ often grazes zero, so the plasmon can be many eV wide, and another zero could have counted. Its energy hasn't been tested against measurement."], "structure": {"cell": {"a": 5.451, "c": 13.22}, "sites": [["Ca", "6c", 0, 0, 0.373], ["Rh", "3a", 0, 0, 0], ["Ga", "9d", 0.5, 0, 0.5]], "relaxed_in": "r²SCAN", "starting_structure": "a calculated one from the Alexandria database"}, "values": {"unscreened_plasma_energy_of_free_electrons_eV": 5.05, "least_unscreened_plasma_energy_over_polarisations_eV": 4.7, "polarisation_of_plasmon_and_onset": "across c", "lowest_plasmon_eV": 13.59, "interband_onset_eV": null, "reflectance_percent": {"450 nm": 50, "550 nm": 54, "633 nm": 59, "650 nm": 61}, "permittivity_at_633_nm": {"ε1": -6.9, "ε2": 12}, "interband_ε2": {"0.5 eV": 86, "0.75 eV": 44, "1 eV": 26, "1.25 eV": 27, "1.5 eV": 19, "2 eV": 12, "3 eV": 11, "5 eV": 6.5}, "plasmonic_quality_−ε1/ε2_at_633_nm": 0.56, "colour_CIELAB": {"L*": 79, "a*": 4, "b*": 5, "C*": 6}, "sunlight_absorbed_by_an_opaque_piece_percent": 35, "daylight_through_a_10_nm_film_percent": 36, "width_of_hyperbolic_range_eV": 0.0, "absorption_of_a_small_sphere_in_water_um2_per_um3": {"400 to 700 nm": 23, "700 to 1350 nm": 5.1}, "mean_interband_ε2_from_800_to_2500_nm": 37}, "ground_state": {"method": "r²SCAN", "program": "dft", "energy_above_hull_meV_per_atom": 64, "magnetic_order": "none"}, "notes_on_the_results": {"notes": ["The free electrons' plasma energy is 5.05 eV (5.2 across c and 4.7 along c). The plasmon is given for light polarised across c, where the crystal conducts best. With the transitions between bands, the lowest plasmon lies at 13.59 eV, where that polarisation's ε₁ rises through zero and ε₂, with the free electrons' part, is 0.51.", "For light polarised across c, the ε₂ of the transitions between bands is already over 1 at 0.3 eV, the lowest energy that is looked at, so no onset is given. A clear window, in which it stays under 1 just above the plasmon, is looked for only where the plasmon lies under 5 eV.", "At 633 nm, depending on the polarisation, it reflects 62% across c and 54% along c, a contrast of 9 points by the unrounded values.", "The absorption of a small sphere of it in water has no strong, clear peak between 0.5 and 5 eV, but rises to 71 μm² per μm³ by 5 eV. The sphere's plasmon needs ε₁ near −3.5 and a small ε₂.", "From 3.49 eV to 4.82 eV, ε₁ is negative for one polarisation and positive for another, and that is the widest of several such stretches. But to count as hyperbolic it has to be larger in size than ε₂ in both, and no such range is 0.05 eV wide. Within that stretch it comes nearest at 3.80 eV, where ε is −2.3 + 7.1i across c and 1.4 + 6.7i along c.", "The remaining notes are on the crystal's structure and ground state.", "Another structure of this formula, one from Alexandria in space group P6_3/mmc, lies 63 meV per atom below the crystal."]}, "run_times": {"this_property": ["r²SCAN single point with independent-particle optics (6 atoms, 8×8×8 k-mesh, 88 bands, k·p interpolation between the k-points): 66 s on 4 vCPUs (Intel Xeon)."]}}